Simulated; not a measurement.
{"material": "amorphous SiO₂/largely crystalline HfO₂ with an oxide layer of 50% C and 50% Sr", "family": "dipole layers between amorphous silica and largely crystalline hafnia", "design": {"dopant": "C", "codopant": "Sr", "share": 50}, "added_cations_1e14_per_cm2": {"C": 3.63, "Sr": 3.63}, "method": "Learned potentials made this structure. NEP89 quenched the two films, and PET-MAD relaxed them, and then, with every mass set to 25 u, melted the middle of the stack at 5000 K, held it at 3200 K for 4.5 ps, cooled it to 1400 K in 9 ps and then to 100 K, and relaxed it. r²SCAN at 500 eV (PAW, Γ point, dipole correction) then relaxed it for up to 12 steps, towards 0.12 eV/Å. Atoms tagged 0 stayed where the potentials put them, and those tagged 2 moved as one body. The undoped stacks' and crystalline oxides' values were calculated beforehand in the DFT code, with the same PAW files. A threshold shift is the vacuum step of a blank, which is the same stack with a layer of HfO₂, less this stack's. In trials with C alone, no chain of bonds joined the silica to the hafnia in 12 of 16 cells. The shift of such a cell is that of two separate faces with the oxide between them, and not of a bonded gate stack. About half of the carbon was free CO₂.", "check_against_measurements": "This method missed its check: for six elements, differences between mean shifts were 0.32 V off, where 0.25 was allowed and predicting no change gives 0.44. That supports a large change's direction, and not its size. The other quantities are unchecked. No measured shift was compared for C. Measured with Sr alone, in other stacks: the most negative of five caps of unknown dose (Kirsch et al., Applied Physics Letters, 2008), whose shifts were 0.25 to 0.6 V in size (Sivasubramani et al., VLSI Symposium 2007).", "limits": "There is no silicon channel, gate metal or fixed charge, and the layer was put at the interface by hand. The potentials have no explicit long-range electrostatics. PET-MAD's energies favour large dipoles more than r²SCAN's do, so it probably exaggerates differences between layers. The slab's free faces can set its gap. The melt's height is fixed by an assumed volume for each oxide, which the added thickness mostly repeats.", "note": "This is one small glass. Its step scatters from glass to glass by 0.6 to 1.2 V, depending on the layer, so only the mean of many is a prediction. A state's shares are as the DFT code divides it among the atoms, and another division would give other shares.", "zero_of_the_shifts": "The blank only adds HfO₂ to HfO₂, which should shift nothing, yet its vacuum step lies 0.26 ± 0.05 V from that of the stack with no layer, for an unknown cause. So the zero of these shifts is unsure by about that much, and those from the blank were mostly more negative than the measured ones.", "threshold_shift_of_all_cells_V": {"mean": -0.908, "standard_error": 0.102, "cells": 125, "mean_from_the_stack_with_no_layer": -0.639}, "r2SCAN": {"vacuum_step_hafnia_less_silica_eV": -0.435, "slab_gap_eV": 4.352, "highest_filled_state_shares": {"O": 0.95, "Si": 0.0, "Hf": 0.05, "Sr": 0.0, "C": 0.0}, "lowest_empty_state_shares": {"O": 0.59, "Si": 0.07, "Hf": 0.27, "Sr": 0.05, "C": 0.03}, "threshold_shift_V": -1.492, "largest_force_left_eV_per_angstrom": 0.347, "dopants": {"C": {"effective_coordination_number": 2.48, "oxygen_bond_angstrom": 1.222, "share_of_its_oxygens_on_Si": 0.0, "share_of_its_oxygens_on_Hf": 0.4}, "Sr": {"effective_coordination_number": 5.2, "oxygen_bond_angstrom": 2.493, "share_of_its_oxygens_on_Si": 0.23, "share_of_its_oxygens_on_Hf": 0.59}}, "Si_O_Si_bridges": 47, "oxygens_on_one_Si": 2, "O_O_bonds": 0}, "structure_from_the_learned_potentials": {"cell_angstrom": [10.5, 10.5, 30.0], "elements": "O O O O Si O O Si Si Si O O Si O O O O Si Si O O O O O Si Si O Si O O O O O Si Si Si O Si Si Si Si O O O O O O Si O O O O O O O O O O Si Si Si O O Si O O Si O O O Si O O O O O Hf O O Hf O O O O Hf O O O O O O O Hf O Hf O Hf O O Hf O O Hf Hf Hf Hf O Hf Hf O O Hf O O Hf O O O O O O Hf Hf O Hf O O O O O Hf Hf Hf O O Hf O Hf O O Hf O O O O O O Sr Sr C O Sr O O C O O Sr O O C C O O", "tags": "10110100000110001001000101100101011111111000110110010101111011101001000121111222212212211111221112221112111221121212212121112112121222221221122211111111111111111111", "positions_angstrom": [[1.831, 6.741, 10.546], [8.428, 9.501, 7.515], [1.27, 2.376, 9.676], [0.424, 6.475, 12.742], [6.46, 1.243, 6.039], [8.461, 7.539, 11.972], [7.334, 5.438, 5.756], [0.918, 10.482, 6.553], [5.293, 10.36, 8.284], [8.407, 6.592, 6.214], [3.147, 2.494, 6.122], [8.518, 5.194, 12.852], [7.121, 8.163, 11.3], [2.041, 4.934, 6.092], [6.105, 4.55, 8.006], [6.341, 0.931, 7.631], [5.152, 10.342, 9.885], [0.314, 2.493, 8.366], [7.405, 8.448, 8.211], [1.934, 9.569, 10.104], [0.814, 1.424, 7.275], [8.409, 8.034, 5.384], [5.873, 8.886, 7.822], [4.597, 5.158, 10.287], [0.693, 5.272, 6.96], [5.288, 10.374, 11.49], [5.472, 1.432, 11.952], [3.574, 0.929, 6.167], [9.287, 2.164, 8.759], [5.395, 2.754, 9.74], [3.861, 0.274, 7.643], [3.862, 9.92, 12.106], [2.281, 0.068, 5.655], [0.517, 9.416, 9.304], [1.866, 7.013, 12.129], [9.453, 6.214, 12.007], [5.635, 5.17, 12.757], [0.516, 6.568, 9.632], [9.13, 1.332, 10.141], [7.089, 4.374, 12.995], [2.285, 9.905, 11.637], [7.872, 6.982, 7.706], [10.147, 10.115, 5.604], [5.003, 0.852, 5.369], [6.551, 9.513, 12.031], [10.302, 8.003, 9.552], [0.218, 3.897, 7.624], [6.414, 2.265, 10.897], [1.684, 0.862, 11.95], [9.927, 5.966, 6.189], [1.153, 6.205, 8.187], [5.777, 7.247, 11.263], [7.592, 0.254, 5.378], [1.815, 8.614, 12.55], [3.555, 4.084, 8.132], [7.542, 1.213, 10.396], [3.38, 6.393, 12.426], [7.148, 3.448, 11.658], [1.015, 2.276, 11.32], [6.264, 4.364, 6.374], [4.805, 6.024, 11.649], [9.922, 10.444, 9.885], [9.889, 5.714, 10.487], [4.898, 4.13, 9.046], [9.878, 2.054, 11.388], [6.743, 2.852, 5.924], [3.355, 4.049, 6.507], [1.648, 3.489, 12.074], [0.94, 9.397, 7.757], [4.732, 4.597, 5.818], [8.635, 9.6, 5.906], [7.52, 8.54, 9.799], [4.553, 9.504, 22.816], [5.873, 7.394, 16.816], [5.999, 0.689, 20.669], [8.511, 0.772, 20.945], [9.599, 7.585, 19.405], [7.322, 0.757, 24.576], [2.024, 9.502, 22.61], [0.782, 2.504, 24.198], [7.321, 7.76, 24.587], [8.167, 2.269, 18.789], [7.321, 4.252, 24.582], [4.878, 4.258, 24.624], [2.179, 2.03, 16.936], [4.878, 7.752, 24.627], [4.557, 2.506, 22.811], [5.132, 8.16, 14.826], [0.373, 1.428, 17.493], [2.516, 1.754, 15.03], [0.416, 5.963, 19.256], [5.738, 5.681, 18.777], [6.026, 2.504, 24.204], [9.8, 9.503, 22.819], [4.344, 4.226, 19.296], [3.564, 5.145, 15.258], [7.02, 2.512, 20.452], [4.88, 0.756, 24.627], [7.273, 6.012, 22.626], [6.025, 9.504, 24.208], [3.679, 0.739, 17.226], [8.89, 9.488, 18.99], [9.697, 1.003, 19.134], [0.776, 6.004, 24.2], [1.818, 2.319, 20.543], [2.194, 9.468, 20.561], [9.898, 2.723, 14.239], [3.438, 7.754, 23.095], [6.021, 6.005, 24.208], [0.069, 2.783, 19.948], [5.933, 9.652, 18.651], [8.686, 7.756, 23.109], [8.29, 4.272, 20.883], [7.271, 9.506, 22.622], [7.018, 5.87, 20.428], [4.555, 6.006, 22.808], [10.134, 4.258, 24.629], [0.88, 0.436, 20.173], [2.075, 7.757, 24.574], [3.444, 9.296, 19.06], [9.802, 6.008, 22.814], [7.162, 9.571, 20.364], [4.796, 7.712, 18.708], [0.792, 8.071, 20.411], [3.441, 4.255, 23.092], [3.873, 8.221, 16.685], [5.732, 4.227, 20.81], [2.028, 2.507, 22.61], [3.253, 7.716, 21.065], [2.075, 4.251, 24.567], [1.981, 6.223, 20.446], [3.443, 0.754, 23.093], [8.689, 4.256, 23.107], [10.135, 0.756, 24.627], [9.804, 2.508, 22.815], [0.78, 9.502, 24.2], [3.319, 6.165, 18.975], [8.692, 0.755, 23.104], [2.075, 0.752, 24.564], [2.868, 4.285, 20.869], [4.578, 0.63, 19.046], [2.025, 6.011, 22.614], [10.132, 7.752, 24.631], [7.277, 2.51, 22.621], [8.48, 7.681, 20.995], [3.316, 0.782, 20.897], [5.48, 2.515, 18.962], [6.406, 5.067, 16.397], [9.61, 4.234, 18.444], [6.846, 0.827, 15.156], [2.861, 2.631, 18.888], [3.45, 10.048, 15.022], [5.764, 0.694, 14.75], [2.047, 4.138, 16.577], [3.255, 4.529, 16.301], [8.26, 6.237, 18.768], [6.929, 3.744, 14.427], [3.421, 3.358, 13.508], [9.271, 4.241, 15.874], [4.218, 4.135, 17.102], [4.96, 7.924, 16.032], [9.556, 3.474, 15.031], [7.914, 0.954, 15.564], [6.029, 7.77, 20.351]]}, "structure_after_r2SCAN": {"cell_angstrom": [10.5, 10.5, 30.0], "elements": "O O O O Si O O Si Si Si O O Si O O O O Si Si O O O O O Si Si O Si O O O O O Si Si Si O Si Si Si Si O O O O O O Si O O O O O O O O O O Si Si Si O O Si O O Si O O O Si O O O O O Hf O O Hf O O O O Hf O O O O O O O Hf O Hf O Hf O O Hf O O Hf Hf Hf Hf O Hf Hf O O Hf O O Hf O O O O O O Hf Hf O Hf O O O O O Hf Hf Hf O O Hf O Hf O O Hf O O O O O O Sr Sr C O Sr O O C O O Sr O O C C O O", "tags": "10110100000110001001000101100101011111111000110110010101111011101001000121111222212212211111221112221112111221121212212121112112121222221221122211111111111111111111", "positions_angstrom": [[1.921, 6.648, 10.542], [8.428, 9.501, 7.515], [1.267, 2.381, 9.681], [0.494, 6.421, 12.723], [6.46, 1.243, 6.039], [8.523, 7.478, 11.959], [7.334, 5.438, 5.756], [0.918, 10.482, 6.553], [5.293, 10.36, 8.284], [8.407, 6.592, 6.214], [3.147, 2.494, 6.122], [8.617, 5.092, 12.793], [7.165, 8.092, 11.314], [2.041, 4.934, 6.092], [6.105, 4.55, 8.006], [6.341, 0.931, 7.631], [5.164, 10.317, 9.878], [0.314, 2.493, 8.366], [7.405, 8.448, 8.211], [1.983, 9.545, 10.122], [0.814, 1.424, 7.275], [8.409, 8.034, 5.384], [5.873, 8.886, 7.822], [4.646, 5.109, 10.322], [0.693, 5.272, 6.96], [5.352, 10.347, 11.476], [5.527, 1.417, 11.907], [3.574, 0.929, 6.167], [9.287, 2.164, 8.759], [5.362, 2.699, 9.667], [3.861, 0.274, 7.643], [3.931, 9.889, 12.105], [2.281, 0.068, 5.655], [0.567, 9.4, 9.32], [1.955, 6.917, 12.124], [9.519, 6.154, 11.996], [5.781, 5.05, 12.779], [0.577, 6.537, 9.654], [9.134, 1.296, 10.119], [7.22, 4.217, 12.877], [2.342, 9.85, 11.667], [7.872, 6.982, 7.706], [10.147, 10.115, 5.604], [5.003, 0.852, 5.369], [6.594, 9.463, 12.024], [10.385, 7.984, 9.617], [0.218, 3.897, 7.624], [6.43, 2.241, 10.797], [1.731, 0.819, 11.938], [9.927, 5.966, 6.189], [1.153, 6.205, 8.187], [5.835, 7.166, 11.325], [7.592, 0.254, 5.378], [1.919, 8.523, 12.542], [3.555, 4.084, 8.132], [7.545, 1.147, 10.34], [3.476, 6.356, 12.478], [7.208, 3.476, 11.413], [1.014, 2.234, 11.32], [6.264, 4.364, 6.374], [4.903, 5.905, 11.727], [9.953, 10.426, 9.853], [9.954, 5.666, 10.472], [4.898, 4.13, 9.046], [9.884, 1.991, 11.381], [6.743, 2.852, 5.924], [3.355, 4.049, 6.507], [1.669, 3.373, 12.166], [0.94, 9.397, 7.757], [4.732, 4.597, 5.818], [8.635, 9.6, 5.906], [7.526, 8.488, 9.801], [4.961, 8.352, 22.746], [6.481, 6.411, 16.779], [6.412, -0.486, 20.617], [8.937, -0.41, 20.883], [10.03, 6.435, 19.322], [7.73, -0.394, 24.506], [2.432, 8.35, 22.54], [1.19, 1.352, 24.128], [7.729, 6.608, 24.518], [8.515, 1.125, 18.766], [7.729, 3.101, 24.512], [5.286, 3.106, 24.554], [2.496, 0.958, 16.853], [5.286, 6.6, 24.557], [4.965, 1.354, 22.741], [5.925, 7.57, 14.918], [0.636, 0.557, 17.429], [2.696, 0.563, 14.944], [0.856, 4.817, 19.175], [6.152, 4.586, 18.71], [6.435, 1.353, 24.135], [10.208, 8.352, 22.749], [4.745, 3.113, 19.201], [4.307, 4.194, 15.21], [7.372, 1.374, 20.407], [5.288, -0.395, 24.557], [7.681, 4.861, 22.557], [6.433, 8.352, 24.138], [3.966, -0.335, 17.222], [9.327, 8.342, 18.924], [10.08, -0.135, 19.1], [1.184, 4.853, 24.131], [2.247, 1.192, 20.441], [2.609, 8.316, 20.484], [10.313, 1.909, 14.216], [3.847, 6.603, 23.026], [6.429, 4.854, 24.138], [0.418, 1.558, 20.065], [6.393, 8.51, 18.576], [9.094, 6.604, 23.039], [8.702, 3.129, 20.817], [7.679, 8.354, 22.553], [7.45, 4.732, 20.37], [4.964, 4.855, 22.738], [10.542, 3.106, 24.559], [1.392, -0.723, 19.859], [2.483, 6.606, 24.504], [3.89, 8.118, 19.0], [10.21, 4.856, 22.745], [7.61, 8.416, 20.307], [5.252, 6.558, 18.636], [1.206, 6.922, 20.349], [3.85, 3.104, 23.023], [4.456, 7.179, 16.583], [6.146, 3.106, 20.716], [2.436, 1.355, 22.54], [3.672, 6.566, 20.991], [2.483, 3.1, 24.497], [2.41, 5.08, 20.376], [3.852, -0.397, 23.023], [9.098, 3.105, 23.038], [10.543, -0.396, 24.557], [10.212, 1.356, 22.745], [1.188, 8.35, 24.13], [3.725, 5.035, 18.879], [9.1, -0.396, 23.035], [2.483, -0.399, 24.494], [3.321, 3.147, 20.822], [5.02, -0.585, 18.986], [2.434, 4.859, 22.544], [10.541, 6.601, 24.562], [7.685, 1.359, 22.551], [8.909, 6.528, 20.913], [3.726, -0.347, 20.795], [5.781, 1.339, 18.951], [6.959, 4.11, 16.385], [10.031, 3.035, 18.506], [6.86, 0.543, 15.131], [3.074, 1.775, 18.728], [3.861, 9.007, 14.958], [5.811, 0.352, 14.659], [2.709, 3.002, 16.185], [3.933, 3.454, 16.144], [8.69, 5.074, 18.703], [7.227, 3.322, 14.162], [3.292, 2.446, 13.589], [9.569, 3.31, 15.907], [4.791, 2.998, 17.005], [5.632, 7.064, 16.024], [9.918, 2.602, 15.038], [7.888, 0.722, 15.627], [6.452, 6.639, 20.293]]}, "run_times": ["melt and quench of 2 cells with the learned potential PET-MAD, 64 runs (164 atoms): 3,120 to 6,365 s each on 4 vCPUs (AMD EPYC, Intel Xeon).", "r²SCAN relaxation, 126 runs (164 atoms): 110 to 1,113 s each on 16 vCPUs (AMD EPYC, Intel Xeon).", "HSE06 single point, 4 runs (164 atoms): 417 to 576 s each on 16 vCPUs (AMD EPYC)."]}